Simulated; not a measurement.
{"formula": "RhSb3S8", "space_group": "R-3m", "property": "relaxed structure and formation energy", "method": {"name": "r²SCAN+rVV10", "program": "dft", "known_error": "On layered crystals in our tests, it missed measured formation enthalpies by 0.08 eV per atom and volumes by 1.9% on average. Its competing phases and elements may have used any of our builds. Put on one zero, their energies agreed within 0.13 meV per atom in nine of ten, but about one magnetic run in fifty ended in another state."}, "notes": ["A learned potential took the relaxation's first steps, and DFT finished it. No distortion of lower symmetry was looked for, except any that an order of spins or orbitals brings, so the crystal may be unstable against one.", "The values with spin–orbit coupling rest on a further run, with no atom moved. All the others leave it out.", "The hull is built from a list of measured and predicted phases of these elements, in the same method. Most of those were relaxed by a learned potential and then loosely by DFT, which in a few left the potential's cell as it was.", "In our tests the cohesive energies of 22 transition metals missed by 0.4 eV per atom on average, and a compound carries its elements' errors in proportion.", "The states at the Fermi level are averaged over about 0.1 eV.", "A label such as S1 counts that element's sites, in the structure's order.", "The formation energy is relative to fcc Rh, rhombohedral Sb and orthorhombic S₈.", "Our list of phases has no other structure of this formula, so none was compared."], "values": {"formation_energy_eV_per_atom": -0.293, "energy_above_hull_meV_per_atom": 70, "cohesive_energy_eV_per_atom": 3.53, "band_gap_eV": 0.0, "states_at_fermi_level_per_eV_per_atom": 0.46, "unenhanced_sommerfeld_coefficient_mJ_per_K2_per_mol_of_atoms": 1.08, "density_g_per_cm3": 4.57, "volume_Å3_per_atom": 21.96, "magnetic_order": "none", "formation_energy_with_spin_orbit_eV_per_atom": -0.286, "band_gap_with_spin_orbit_eV": 0.0, "states_at_fermi_level_with_spin_orbit_per_eV_per_atom": 0.46, "dimensions_of_bonding": 2, "is_polar": false, "nearest_neighbours_Å": {"Rh–S": 2.4, "Sb–S": 2.59}, "neighbours": {"Rh": "6 S at 2.40 Å [RhS₆ octahedron]", "Sb": "6 S (4 at 2.59 and 2 at 2.61 Å) [SbS₆ octahedron, angles 83 to 97°]", "S1": "3 Sb at 2.61 Å", "S2": "1 Rh at 2.40 Å and 2 Sb at 2.59 Å"}, "shortest_distances_of_other_pairs_Å": {"Rh–Sb": 3.62, "Sb–Sb": 3.62}, "lowest_mixture_of_other_formulas": [{"formula": "RhSbS4", "space_group": "C2/m", "share_of_atoms": 0.5, "formation_energy_eV_per_atom": -0.459, "structure_is_from": "Alexandria"}, {"formula": "Sb2S3", "space_group": "Pnma", "share_of_atoms": 0.417, "formation_energy_eV_per_atom": -0.319, "structure_is_from": "the Materials Project"}, {"formula": "S", "share_of_atoms": 0.083}], "energy_above_that_mixture_meV_per_atom": 70}, "structure": {"cell": {"a": 7.248, "c": 17.381}, "sites": [["Rh", "3a", 0, 0, 0], ["Sb", "9e", 0.5, 0, 0], ["S", "6c", 0, 0, 0.2437], ["S", "18h", 0.1544, 0.8456, 0.0812]], "relaxed_in": "r²SCAN+rVV10", "before_relaxation": {"source": "a calculated one from the Alexandria database", "space_group": "R-3m", "cell": {"a": 7.33, "c": 19.06}, "sites": [["Rh", "3a", 0, 0, 0], ["Sb", "9e", 0.5, 0, 0], ["S", "6c", 0, 0, 0.2511], ["S", "18h", 0.1535, 0.8465, 0.074]]}}, "notes_on_the_results": {"notes": ["Through its 6 S, Rh shares edges with 6 Sb. Through its 6 S, Sb shares edges with 2 Rh and 4 Sb.", "The strongest bonds, judged by their lengths, form layers, and the shortest contact between those is S–S at 3.43 Å.", "No lower state came from starting with parallel spins."]}, "run_times": {"relaxation_and_ground_state": ["The learned potential PET-MAD, first guess at the structure, which DFT may not use (12 atoms): 15 s on 4 vCPUs (AMD EPYC).", "r²SCAN+rVV10 single point, 4 runs (12 atoms): from 9 s (5×5×5 k-mesh, light settings) to 15 s (5×5×5 k-mesh, spin-polarised, light settings) on 4 vCPUs (AMD EPYC), summing to 52 s.", "r²SCAN+rVV10 relaxation, 2 runs (12 atoms): 9 s (5×5×5 k-mesh, 7 steps) and 12 s (7×7×7 k-mesh, 4 steps) on 16 vCPUs (AMD EPYC).", "r²SCAN+rVV10 single point with band energies (12 atoms, 6×6×6 k-mesh, bands at 101 k-points): 10 s on 16 vCPUs (AMD EPYC).", "r²SCAN+rVV10 single point with density of states (12 atoms, 4×4×4 k-mesh, 8×8×8 k-mesh for the density of states): 8 s on 16 vCPUs (AMD EPYC).", "r²SCAN+rVV10+SOC single point with density of states (12 atoms, 4×4×4 k-mesh, 8×8×8 k-mesh for the density of states): 16 s on 16 vCPUs (AMD EPYC).", "Together these used 19 vCPU-minutes."]}}